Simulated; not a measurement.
{"property": "adsorption energy", "adsorbate": "Hhfac", "adsorbate_name": "hexafluoroacetylacetone (enol)", "adsorbate_formula": "C5H2F6O2", "surface": "bare monoclinic HfO₂(001)", "series": ["Adsorption of Hhfac on monoclinic HfO₂(001), changing how the surface is ended"], "definition": "The energy of the slab with one adsorbate, less those of the relaxed clean slab and the free adsorbate, so that a negative one means binding. It has no zero-point, thermal or spin–orbit term.", "method": "Plane-wave PAW DFT, with a dipole correction and Gaussian smearing of 0.01 eV, extrapolated to none. r²SCAN+rVV10 relaxed the slabs at a cutoff of 570 eV with the Γ point. rev-vdW-DF2, RPBE-D3, HSE06-D3 and ωB97M-V are self-consistent single points on those structures, at 510 eV (570 for ωB97M-V). D3 is the dftd3 library's, with zero damping for RPBE and Becke–Johnson damping for HSE06. The free adsorbate is in a box, at Γ, relaxed from a conformer that the learned potential OrbMol chose. The DFT code's cutoffs are the middle of a smooth edge, and its single points have its search for lower electronic states. The slab's runs have no spin, and that with the adsorbate was tested for a magnetic state.", "slab": "The slab was cut from the bulk crystal, with 4 trilayers, of which the lowest is held. Its back is bare and relaxed. Its cell has 64 O and 32 Hf, and one adsorbate on one side, which is 0.95 per nm².", "search": "The learned potential PET-MAD with D3 and another learned potential proposed poses from 240 starts and 48 further moves. DFT took a few steps in 13 trials, and went on to relax 3. The search was for the whole molecule, and didn't look for its reactions, whose products may lie much lower. Starts were put in contact, so a barrier may lie between the gas and a structure here.", "known_errors": "Against 25 measured energies of small molecules on bare MgO, TiO₂ and ZnO, r²SCAN+rVV10 passed our check. It missed them by 0.12 eV on average (20% of their mean), always binding too strongly, and changes between like cases by 0.08 eV (23%). The other methods' errors in the energies were 9% in rev-vdW-DF2, 17% in RPBE-D3, 24% in HSE06-D3 and 19% in ωB97M-V. None of those adsorbates had F, so this case counts as unchecked. In 76 adsorptions of molecules on silicon and, less often, its oxide and nitride, mostly weak ones, the mean differences from our values corrected to CCSD(T) were 8% (0.05 eV) for r²SCAN+rVV10, 10% for rev-vdW-DF2, 12% for ωB97M-V, 15% for RPBE-D3 and 17% for HSE06-D3. In 70 random cases, two searches that were at least as thorough as this one differed by over 0.05 eV in five (by up to 1.2 eV, or about 50%), and in a sixth only one of them found a minimum with the molecule whole. So a lower structure is missed in a few per cent or more. In 25 cases, 1.3 to 2 times the area moved the energy by 0.02 eV on average (1%), and 0.19 at most. In 27 cases on nine crystalline faces, a slab half as thick again moved it by 0.01 eV on average (1%) and 0.08 at most, but on rutile TiO₂(110) the thickness moved it by up to 0.3 eV (12%).", "notes": ["The energies here count from a higher, metastable form."], "adsorption_energy_eV": {"r²SCAN+rVV10": -3.51, "rev-vdW-DF2": -2.76, "RPBE-D3": -1.91, "HSE06-D3": -3.36, "ωB97M-V": -3.69}, "agreement": "The 5 functionals agree on the sign. They span 1.78 eV, or 51% of r²SCAN+rVV10's value.", "lower_product_from_another_start": {"about": "So in r²SCAN+rVV10 the whole adsorbate is at best metastable. The barrier to this wasn't calculated and may be high, and other products may lie lower.", "binding": "It is split into C5HF6O2 (bonded to the surface's Hf and O) and H (bonded to the surface's O). Within the adsorbate 1 O–H bond opened. Within the slab 2 Hf–O bonds opened and 1 Hf–O bond formed.", "energy_from_the_same_zero_eV": {"r²SCAN+rVV10": -4.32, "rev-vdW-DF2": -3.53, "RPBE-D3": -2.75, "HSE06-D3": -4.34, "ωB97M-V": -4.59}}, "in_r²SCAN+rVV10": {"geometry": {"about": "A bond here is a distance within 0.4 Å of the sum of two covalent radii, or 0.3 Å with H.", "binding": "1 of its O is bonded to 2 Hf of the surface; 1 of its O is bonded to 1 Hf of the surface; 1 of its C is bonded to 1 O of the surface; 1 of its F is bonded to 1 Hf of the surface. It donates 1 hydrogen bond. Within the slab 1 Hf–O bond opened.", "bonds_to_the_surface": {"adsorbate O (which had bonds to 1 C) to surface Hf (which had bonds to 5 O)": {"ang": [2.16], "bond_index_ICOBI": [0.42]}, "adsorbate O (which had bonds to 1 C and 1 H) to surface Hf (which had bonds to 5 O)": {"ang": [2.21], "bond_index_ICOBI": [0.42]}, "adsorbate O (which had bonds to 1 C) to surface Hf (which had bonds to 6 O)": {"ang": [2.23], "bond_index_ICOBI": [0.38]}, "adsorbate C (which had bonds to 2 C and 1 O) to surface O (which had bonds to 2 Hf)": {"ang": [1.35], "bond_index_ICOBI": [1.07]}, "adsorbate F (which had bonds to 1 C) to surface Hf (which had bonds to 5 O)": {"ang": [2.37], "bond_index_ICOBI": [0.19]}}, "hydrogen_bonds_ang": [{"adsorbate O–H···O": 1.54}], "height_of_its_lowest_O_over_the_outermost_O_ang": 0.44, "its_most_changed_bonds_free_and_adsorbed_ang": {"C–O": [[1.307, 1.472], [1.233, 1.334]], "C–C": [[1.363, 1.496], [1.428, 1.33], [1.541, 1.506], [1.518, 1.539]], "C–F": [[1.338, 1.426], [1.324, 1.362], [1.337, 1.308], [1.338, 1.321]]}, "largest_move_in_the_slab_but_for_H_ang": {"O": 1.12}, "shortest_distance_to_its_periodic_images_ang": 3.81}, "parts_of_the_energy_eV": {"straining_the_slab": 3.43, "straining_the_adsorbate": 4.23, "between_its_periodic_images_without_the_slab": -0.01, "joining_the_two_in_those_shapes": -11.16}, "rVV10's_term_within_the_whole_eV": -0.75, "bader_charges_e": {"net_on_the_adsorbate's_atoms": -0.25, "at_its_closest_bonds_before_and_after": {"adsorbate O (which had bonds to 1 C and 1 H)": [-1.16, -1.19], "adsorbate O (which had bonds to 1 C)": [-1.15, -1.3], "surface Hf (which had bonds to 6 O)": [2.67, 2.73], "adsorbate C (which had bonds to 2 C and 1 O)": [0.7, 1.14]}}, "dipole_of_the_free_adsorbate_debye": 0.79, "shift_of_the_vacuum_level_on_adsorption_eV": -0.26, "other_relaxed_structures": [{"binding": "2 of its O are each bonded to 1 Hf of the surface; 1 of its C is bonded to 1 O of the surface; 1 of its F is bonded to 1 Hf of the surface. Within the slab 2 Hf–O bonds opened and 2 Hf–O bonds formed.", "closest_bonds": ["adsorbate O (which had bonds to 1 C) to surface Hf (which had bonds to 6 O), 2.03 Å", "adsorbate C (which had bonds to 2 C and 1 O) to surface O (which had bonds to 2 Hf), 1.42 Å"], "energy_from_the_same_zero_eV": -2.83}], "structure": {"about": "In Å, from the slab's nearest atom, with z along the outward normal.", "cell_ang": [[10.179, 0.0, 0.0], [0.0, 10.368, 0.0], [0.0, 0.0, 31.0]], "adsorbate": ["O 2.54 0.71 0.14", "C 2.31 0.81 1.45", "C 1.09 0.89 1.97", "C -0.05 0.91 0.99", "O -0.16 2.25 0.41", "C -1.40 0.77 1.72", "F -1.64 -0.44 2.16", "F -2.40 1.07 0.75", "F -1.58 1.65 2.69", "C 3.57 0.95 2.26", "F 4.40 -0.08 2.09", "F 4.22 2.07 1.84", "F 3.33 1.09 3.57", "H 0.92 1.00 3.03", "H 0.79 2.68 0.23"], "nearest_atoms_of_the_slab": ["O 0.00 0.00 0.00", "O 2.05 3.42 -0.25", "Hf 3.53 2.17 -1.11", "Hf -1.81 2.49 -1.05", "Hf 1.49 -0.62 -1.30", "O 2.89 0.67 -2.37", "O -0.40 3.59 -1.88", "Hf 1.10 4.84 -1.35", "O 2.41 -2.04 -0.23", "O 5.26 1.11 -0.69", "O -2.92 3.78 -0.16", "Hf -3.82 -0.37 -1.39", "O -2.75 -1.70 -0.26", "O -2.28 0.83 -2.19", "O 2.41 3.21 -2.81", "O -0.08 6.14 -0.46", "O 0.46 0.50 -3.01", "O 4.86 -1.60 -1.92"]}}, "orbital_levels_from_the_vacuum_eV": {"about": "A thin slab's edges differ from a thick crystal's, and may be those of either face. An empty level within 1.2 eV of the vacuum is left out.", "r²SCAN+rVV10": {"clean_slab_over_the_whole_zone": {"highest_filled": -7.39, "lowest_empty": -3.16}, "free_adsorbate": {"highest_filled": -7.6, "lowest_empty": -3.84}, "with_the_adsorbate_on_the_mesh": {"highest_filled": -7.11, "lowest_empty": -2.89, "shares_of_those_on_the_adsorbate": [0.73, 0.0]}}, "HSE06": {"clean_slab_over_the_whole_zone": {"highest_filled": -8.09, "lowest_empty": -2.76}, "free_adsorbate": {"highest_filled": -8.16, "lowest_empty": -3.49}, "with_the_adsorbate_on_the_mesh": {"highest_filled": -7.74, "lowest_empty": -2.54, "shares_of_those_on_the_adsorbate": [0.8, 0.0]}}}, "runs_below": "They are those on the slab with its adsorbate, and any that ran out of memory. The references' had like inputs, and are left out with their warnings. The first steps were stopped after six on purpose, which the DFT code can call a failure.", "run_times": ["relaxations with a learned potential, and not DFT (111 atoms): 33 s on one shared H100.", "search for poses with the learned potential PET-MAD-S 1.6.0 and D3 (111 atoms): 1,701 s on 16 vCPUs (AMD EPYC).", "r²SCAN+rVV10 first steps from several poses in the DFT code, 4 runs (111 atoms): 287 to 480 s each on 8 vCPUs (AMD EPYC, Intel Xeon).", "r²SCAN+rVV10 relaxation, 3 runs (111 atoms): 689 to 791 s each on 8 vCPUs (Intel Xeon).", "r²SCAN+rVV10 single point, 3 runs (111 atoms): 386 to 646 s each on 8 vCPUs (AMD EPYC).", "rev-vdW-DF2 and RPBE single points, 2 runs (111 atoms): 128 to 138 s each on 8 vCPUs (Intel Xeon).", "HSE06 single point, 2 runs (111 atoms): 677 to 1,252 s each on 8 vCPUs (AMD EPYC, Intel Xeon).", "run in the DFT code that needed more memory, 2 runs: 1,343 to 1,505 s each on 8 vCPUs (Intel Xeon).", "ωB97M-V single point, 2 runs (111 atoms): 1,995 to 4,024 s each on 16 vCPUs (Intel Xeon)."]}